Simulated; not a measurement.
{"material": "Pd(001) on YVO₄(110) (zircon structure)", "family": "metal films on oxides and halides", "design": {"metal": "Pd(001)", "substrate": "YVO4(110)"}, "interface": "Pd(001) on YVO₄(110) (zircon structure)", "metal_structure": "fcc", "model": "A clean film on a clean face, at 0 K. It is strained to a common cell with at least six of its atoms to a layer, and never to a smaller one or a multiple of that, even where the two lattices match, so it usually meets the face at many different sites. The work of adhesion is the work to part them, or twice the metal's surface energy if that is less. The contact angle follows from it by the Young–Dupré equation.", "method": "r²SCAN+rVV10 with PAW at 450 eV, in the DFT code. The learned potential PET-MAD searched for the face's reconstruction and the film's placing, and DFT relaxed the lowest that it found, with the ceramic's lower half held and the film's outer layers rigid. There is no dipole correction. Each material's crystal and surface energy, and an insulator's band edges, were calculated once beforehand, and aren't among this design's timed runs.", "check_against_measurements": {"summary": "The work of adhesion was compared with published wetting, mostly read at second hand (Harding 1970, Ogino 1973, Li 1992, Gladkikh 2015, and others). Nearly all is of liquid drops, whose works were divided by 0.78, the median ratio of the liquids' measured tensions to the calculated surface energies. On 46 pairs, changes were 0.73 J/m² off, against 0.84 for predicting none, but changes of substrate alone were no better than predicting none, and Fe, Co and Ni on silica came out about 1 J/m² too low. So the least change is supported only for a change of metal. A single contact angle, fitted to all pairs, does better, at 0.60. Pairs that reacted in the laboratory were left out, though some are allowed here, such as Ti on MgO. The angle was not scored, and the height and the barrier are unchecked. Three pairs that were found later, on Y₂O₃ and BaTiO₃, were missed by 0.4 to 0.6 J/m², and leave those figures nearly as they are. Only 16 of the listed crystals were compared, so the rest are unchecked, as are films of Sb, Bi and compounds.", "properties": {"work of adhesion": {"bar": "missed, with an error in a change of 0.73 J/m² where at most 0.45 was allowed, and 73% of signs right where 80% were needed", "least_change_taken_as_resolved": "0.8 J/m²"}}, "failed": {"a work of adhesion's change between two substrates": "an error in a change of 0.68 J/m², against a bar of 0.45 and 0.60 for predicting no change"}}, "warnings": ["A barrier below about 1 eV may be no barrier at all, since r²SCAN's Fermi level stops near its own conduction edge, which lies up to 0.8 eV below HSE06's.", "There is no Hubbard U, and no spin unless the metal is a magnet, so electrons that pass to the oxide's cations are poorly described."], "work_of_adhesion_J_per_m2": 1.01, "work_to_part_J_per_m2": 1.01, "work_to_part_before_sides_relax_J_per_m2": 1.25, "work_to_part_by_PET_MAD_J_per_m2": 0.67, "given_back_as_sides_relax_J_per_m2": {"film": 0.03, "ceramic": 0.21}, "contact_angle_degrees": 121, "metal_surface_energy_J_per_m2": 2.1, "ceramic_surface_energy_mean_of_both_faces_J_per_m2": 1.07, "first_layer_above_highest_ceramic_atom_angstrom": 1.77, "first_layer_to_nearest_ceramic_atom": {"Pd–O": {"least_angstrom": 2.06, "mean_angstrom": 2.51, "film_atoms": 13, "film_atoms_near_the_least": 9, "near_means_within_angstrom": 0.35}, "Pd–Y": {"least_angstrom": 2.98, "mean_angstrom": 3.57, "film_atoms": 13, "film_atoms_near_the_least": 6, "near_means_within_angstrom": 0.35}, "Pd–V": {"least_angstrom": 2.85, "mean_angstrom": 3.45, "film_atoms": 13, "film_atoms_near_the_least": 6, "near_means_within_angstrom": 0.35}}, "in_the_top_angstrom_of_a_cell_of_the_bare_face": "2 O and 1 V", "area_angstrom2": 94.5, "film_principal_strains": [0.0083, -0.0477], "angle_as_laid_between_film_shortest_in_plane_bond_and_face_shortest_repeat_degrees": 26.9, "k_mesh": [4, 2, 1], "electron_barrier_with_HSE06_edges_eV": 0.73, "ceramic_HSE06_gap_on_its_mesh_eV": 4.5, "barrier_range_over_the_middle_atoms_eV": 0.25, "barrier_definition": "The bulk's HSE06 conduction edge, lined up on the electrostatic potential at the slab's middle atoms, less the slab's r²SCAN+rVV10 Fermi level. The range is the span of those atoms' line-ups. That span is between single sites of a thin, relaxed slab, and isn't the mean's error. In 173 test designs the innermost atoms alone moved the mean by at most about 0.25 eV.", "bulk_HSE06_and_r2SCAN_edges_seconds_on_16_CPUs": 278, "crystals": ["YVO₄ is indexed in I41/amd, with a = 7.105 Å, c = 6.272 Å, as DFT relaxed it. It started from the Crystallography Open Database's entry 9009764, which PET-MAD relaxed first."], "structure_relaxed_by_PET_MAD": {"cell_angstrom": [[5.922, 0.0, 0.0], [-1.881, 15.961, 0.0], [0.0, 0.0, 28.289]], "elements": ["O", "O", "O", "O", "O", "O", "Y", "Y", "Y", "V", "V", "V", "O", "O", "O", "O", "O", "O", "O", "O", "O", "O", "O", "O", "Y", "Y", "Y", "V", "V", "V", "O", "O", "O", "O", "O", "O", "O", "O", "O", "O", "O", "O", "Y", "Y", "Y", "V", "V", "V", "O", "O", "O", "O", "O", "O", "O", "O", "O", "O", "O", "O", "Y", "Y", "Y", "V", "V", "V", "O", "O", "O", "O", "O", "O", "Pd", "Pd", "Pd", "Pd", "Pd", "Pd", "Pd", "Pd", "Pd", "Pd", "Pd", "Pd", "Pd", "Pd", "Pd", "Pd", "Pd", "Pd", "Pd", "Pd", "Pd", "Pd", "Pd", "Pd", "Pd", "Pd", "Pd", "Pd", "Pd", "Pd", "Pd", "Pd", "Pd", "Pd", "Pd", "Pd", "Pd", "Pd", "Pd", "Pd", "Pd", "Pd", "Pd", "Pd", "Pd", "Pd", "Pd", "Pd", "Pd", "Pd", "Pd", "Pd"], "positions_angstrom": [[2.979, 1.452, 5.5], [0.378, 6.772, 5.5], [3.699, 12.093, 5.5], [0.339, 3.871, 5.501], [3.66, 9.192, 5.501], [1.059, 14.512, 5.501], [4.62, 2.661, 6.578], [2.019, 7.982, 6.578], [-0.582, 13.302, 6.578], [2.958, 0.002, 6.372], [0.357, 5.322, 6.372], [3.678, 10.643, 6.372], [4.383, 0.364, 7.326], [1.782, 5.684, 7.326], [-0.82, 11.004, 7.326], [4.853, 4.96, 7.323], [2.252, 10.28, 7.323], [-0.35, 15.601, 7.323], [0.273, 2.24, 8.087], [3.594, 7.56, 8.087], [0.993, 12.881, 8.087], [3.044, 3.082, 8.085], [0.442, 8.402, 8.085], [3.763, 13.722, 8.085], [5.92, 0.0, 8.95], [3.319, 5.32, 8.95], [0.718, 10.641, 8.95], [1.659, 2.66, 9.0], [4.98, 7.98, 9.0], [2.379, 13.301, 9.0], [1.87, 1.245, 9.915], [-0.731, 6.565, 9.915], [2.59, 11.886, 9.915], [1.451, 4.076, 9.915], [4.772, 9.396, 9.915], [2.171, 14.716, 9.915], [4.419, 4.065, 10.587], [1.808, 9.399, 10.591], [-0.796, 14.724, 10.621], [4.834, 1.236, 10.621], [2.229, 6.561, 10.593], [-0.379, 11.894, 10.59], [2.957, -0.003, 11.533], [0.352, 5.313, 11.51], [3.68, 10.641, 11.51], [4.613, 2.66, 11.519], [2.015, 7.98, 11.499], [-0.579, 13.299, 11.52], [0.056, 3.116, 12.456], [3.381, 8.434, 12.427], [0.809, 13.736, 12.426], [3.22, 2.222, 12.419], [0.646, 7.526, 12.421], [3.975, 12.84, 12.451], [1.876, 4.949, 13.243], [-0.626, 10.195, 13.121], [2.652, 15.51, 13.208], [1.386, 0.445, 13.216], [4.658, 5.764, 13.119], [2.156, 11.005, 13.243], [1.649, 2.663, 13.961], [4.974, 7.975, 13.907], [2.381, 13.285, 13.96], [5.917, -0.004, 14.148], [3.315, 5.333, 14.116], [0.718, 10.616, 14.117], [3.566, 3.763, 14.798], [0.816, 9.092, 14.984], [4.261, 14.455, 14.98], [-0.24, 1.496, 14.978], [3.214, 6.855, 14.988], [0.474, 12.186, 14.808], [3.535, 25.176, 16.751], [4.704, 27.622, 16.826], [3.935, 19.034, 16.778], [4.989, 21.447, 16.783], [6.045, 23.924, 16.76], [1.177, 26.401, 16.785], [4.112, 12.85, 16.783], [5.293, 15.315, 16.788], [6.295, 17.779, 16.824], [1.451, 20.215, 16.823], [2.631, 22.66, 16.753], [7.672, 14.099, 16.824], [2.753, 16.569, 16.79], [1.887, 24.552, 18.787], [2.94, 27.002, 18.815], [2.14, 18.396, 18.843], [3.221, 20.842, 18.811], [4.274, 23.294, 18.787], [5.362, 25.749, 18.802], [2.403, 12.254, 18.839], [3.486, 14.719, 18.827], [4.555, 17.168, 18.828], [5.639, 19.633, 18.837], [6.721, 22.097, 18.802], [5.901, 13.489, 18.844], [6.981, 15.942, 18.79], [3.618, 25.151, 20.843], [4.695, 27.607, 20.843], [3.886, 19.012, 20.843], [4.963, 21.468, 20.843], [6.04, 23.924, 20.843], [1.195, 26.379, 20.843], [4.154, 12.874, 20.843], [5.231, 15.329, 20.843], [6.308, 17.785, 20.843], [1.463, 20.24, 20.843], [2.54, 22.696, 20.843], [7.653, 14.101, 20.843], [2.808, 16.557, 20.843], [1.868, 24.537, 22.788], [2.945, 26.993, 22.788], [2.136, 18.398, 22.788], [3.213, 20.854, 22.788], [4.29, 23.31, 22.788], [5.367, 25.765, 22.788], [2.404, 12.26, 22.788], [3.481, 14.715, 22.788], [4.558, 17.171, 22.788], [5.635, 19.626, 22.788], [6.713, 22.082, 22.788], [5.903, 13.487, 22.788], [6.981, 15.943, 22.788]]}, "structure_relaxed_by_DFT": {"cell_angstrom": [[5.922, 0.0, 0.0], [-1.881, 15.961, 0.0], [0.0, 0.0, 28.289]], "elements": ["O", "O", "O", "O", "O", "O", "Y", "Y", "Y", "V", "V", "V", "O", "O", "O", "O", "O", "O", "O", "O", "O", "O", "O", "O", "Y", "Y", "Y", "V", "V", "V", "O", "O", "O", "O", "O", "O", "O", "O", "O", "O", "O", "O", "Y", "Y", "Y", "V", "V", "V", "O", "O", "O", "O", "O", "O", "O", "O", "O", "O", "O", "O", "Y", "Y", "Y", "V", "V", "V", "O", "O", "O", "O", "O", "O", "Pd", "Pd", "Pd", "Pd", "Pd", "Pd", "Pd", "Pd", "Pd", "Pd", "Pd", "Pd", "Pd", "Pd", "Pd", "Pd", "Pd", "Pd", "Pd", "Pd", "Pd", "Pd", "Pd", "Pd", "Pd", "Pd", "Pd", "Pd", "Pd", "Pd", "Pd", "Pd", "Pd", "Pd", "Pd", "Pd", "Pd", "Pd", "Pd", "Pd", "Pd", "Pd", "Pd", "Pd", "Pd", "Pd", "Pd", "Pd", "Pd", "Pd", "Pd", "Pd"], "positions_angstrom": [[2.979, 1.452, 5.5], [0.378, 6.772, 5.5], [3.699, 12.093, 5.5], [0.339, 3.871, 5.501], [3.66, 9.192, 5.501], [1.059, 14.512, 5.501], [4.62, 2.661, 6.578], [2.019, 7.982, 6.578], [-0.582, 13.302, 6.578], [2.958, 0.002, 6.372], [0.357, 5.322, 6.372], [3.678, 10.643, 6.372], [4.383, 0.364, 7.326], [1.782, 5.684, 7.326], [-0.82, 11.004, 7.326], [4.853, 4.96, 7.323], [2.252, 10.28, 7.323], [-0.35, 15.601, 7.323], [0.273, 2.24, 8.087], [3.594, 7.56, 8.087], [0.993, 12.881, 8.087], [3.044, 3.082, 8.085], [0.442, 8.402, 8.085], [3.763, 13.722, 8.085], [5.92, 0.0, 8.95], [3.319, 5.32, 8.95], [0.718, 10.641, 8.95], [1.659, 2.66, 9.0], [4.98, 7.98, 9.0], [2.379, 13.301, 9.0], [1.87, 1.245, 9.915], [-0.731, 6.565, 9.915], [2.59, 11.886, 9.915], [1.451, 4.076, 9.915], [4.772, 9.396, 9.915], [2.171, 14.716, 9.915], [4.409, 4.066, 10.562], [1.806, 9.399, 10.56], [-0.798, 14.724, 10.598], [4.836, 1.24, 10.596], [2.232, 6.566, 10.558], [-0.371, 11.899, 10.562], [2.959, 0.001, 11.56], [0.353, 5.316, 11.526], [3.684, 10.646, 11.528], [4.61, 2.663, 11.507], [2.018, 7.982, 11.476], [-0.573, 13.301, 11.507], [0.054, 3.121, 12.433], [3.385, 8.428, 12.398], [0.814, 13.734, 12.409], [3.222, 2.228, 12.407], [0.65, 7.534, 12.398], [3.982, 12.841, 12.432], [1.869, 4.961, 13.21], [-0.623, 10.193, 13.096], [2.657, 15.498, 13.185], [1.381, 0.467, 13.187], [4.662, 5.769, 13.096], [2.17, 11.0, 13.217], [1.64, 2.676, 13.982], [4.978, 7.98, 13.908], [2.397, 13.287, 13.983], [5.92, 0.002, 14.128], [3.311, 5.345, 14.086], [0.725, 10.615, 14.09], [3.553, 3.763, 14.749], [0.802, 9.071, 14.945], [4.306, 14.435, 14.913], [-0.274, 1.529, 14.916], [3.226, 6.886, 14.943], [0.481, 12.196, 14.752], [3.552, 25.179, 16.696], [4.697, 27.63, 16.735], [3.964, 19.021, 16.697], [4.973, 21.447, 16.729], [6.04, 23.922, 16.688], [1.191, 26.397, 16.732], [4.081, 12.861, 16.704], [5.292, 15.337, 16.695], [6.32, 17.787, 16.768], [1.468, 20.224, 16.736], [2.618, 22.676, 16.696], [7.652, 14.102, 16.77], [2.754, 16.549, 16.695], [1.88, 24.542, 18.72], [2.946, 27.0, 18.746], [2.155, 18.399, 18.76], [3.219, 20.846, 18.744], [4.286, 23.304, 18.721], [5.371, 25.765, 18.726], [2.408, 12.259, 18.762], [3.487, 14.726, 18.743], [4.558, 17.16, 18.743], [5.637, 19.626, 18.76], [6.716, 22.081, 18.725], [5.89, 13.487, 18.761], [6.983, 15.943, 18.724], [3.621, 25.151, 20.749], [4.698, 27.606, 20.749], [3.889, 19.012, 20.749], [4.966, 21.467, 20.749], [6.043, 23.923, 20.749], [1.198, 26.378, 20.749], [4.157, 12.873, 20.749], [5.234, 15.329, 20.749], [6.311, 17.784, 20.749], [1.466, 20.24, 20.749], [2.543, 22.695, 20.749], [7.656, 14.101, 20.749], [2.811, 16.556, 20.749], [1.871, 24.537, 22.695], [2.948, 26.992, 22.695], [2.139, 18.398, 22.695], [3.216, 20.854, 22.695], [4.293, 23.309, 22.695], [5.37, 25.765, 22.695], [2.407, 12.259, 22.695], [3.484, 14.715, 22.695], [4.561, 17.17, 22.695], [5.638, 19.626, 22.695], [6.716, 22.081, 22.695], [5.906, 13.487, 22.695], [6.984, 15.942, 22.695]]}, "run_times": ["search of a film's placings with PET-MAD (124 atoms): 156 s on 16 vCPUs (AMD EPYC).", "r²SCAN+rVV10 relaxation of a slab, 5 runs (52 to 124 atoms): 43 to 387 s each on 16 vCPUs (AMD EPYC).", "r²SCAN+rVV10 levels of a slab (124 atoms): 157 s on 16 vCPUs (Intel Xeon)."]}